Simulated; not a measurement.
{"material": "amorphous SiO₂/largely crystalline HfO₂ with an oxide layer of 50% V and 50% Y, at 3.6×10¹⁴ cations/cm²", "family": "thinner and thicker dipole layers between amorphous silica and largely crystalline hafnia", "design": {"dopant": "V", "codopant": "Y", "share": 50, "cations": 4}, "added_cations_1e14_per_cm2": {"V": 1.81, "Y": 1.81}, "method": "Learned potentials made this structure. NEP89 quenched the two films, and PET-MAD relaxed them, and then, with every mass set to 25 u, melted the middle of the stack at 5000 K, held it at 3200 K for 4.5 ps, cooled it to 1400 K in 9 ps and then to 100 K, and relaxed it. r²SCAN at 500 eV (PAW, Γ point, dipole correction) then relaxed it for up to 12 steps, towards 0.12 eV/Å. Atoms tagged 0 stayed where the potentials put them, and those tagged 2 moved as one body. The undoped stacks' and crystalline oxides' values were calculated beforehand in the DFT code, with the same PAW files. A threshold shift is the vacuum step of a blank, which is the same stack with a layer of HfO₂, less this stack's. The blank's layer has as many cations as this one. What HSE06 adds to the blank is taken from a blank with eight. No cell was tested for whether bonds still join the silica to the hafnia.", "check_against_measurements": "At this dose the method failed its check. With La, Al and Y, mean shifts from the blank were 0.165 V off, where predicting no shift gives 0.166, though the three came out in the measured order. From the stack with no layer, which wasn't the check's zero, they were 0.05 V off. The measured values were interpolated or scaled from other doses, and the other elements and quantities are unchecked at this one. No measured shift was compared for V. Measured with Y alone, in other stacks: −0.14 V for 0.1 nm of its oxide, and −0.22 V for 0.7 nm (Zheng et al., IEEE Transactions on Electron Devices, 2022).", "limits": "There is no silicon channel, gate metal or fixed charge, and the layer was put at the interface by hand. The potentials have no explicit long-range electrostatics. PET-MAD's energies favour large dipoles more than r²SCAN's do, so it probably exaggerates differences between layers. The slab's free faces can set its gap. The melt's height is fixed by an assumed volume for each oxide, which the added thickness mostly repeats.", "note": "This is one small glass. Its step scatters from glass to glass by 0.6 to 1.2 V, depending on the layer, so only the mean of many is a prediction. A state's shares are as the DFT code divides it among the atoms, and another division would give other shares.", "zero_of_the_shifts": "The blank only adds HfO₂ to HfO₂, which should shift nothing, yet its vacuum step lies 0.21 ± 0.05 V from that of the stack with no layer, for an unknown cause. So the zero of these shifts is unsure by about that much, and those from the blank were mostly more negative than the measured ones. This layer's mean shift is negative from the blank and positive from the stack with no layer, so the calculation doesn't show which way it moves a threshold.", "threshold_shift_of_all_cells_V": {"mean": -0.202, "standard_error": 0.075, "cells": 128, "mean_from_the_stack_with_no_layer": 0.011}, "r2SCAN": {"vacuum_step_hafnia_less_silica_eV": -1.262, "slab_gap_eV": 2.215, "highest_filled_state_shares": {"O": 0.95, "Si": 0.01, "Hf": 0.03, "Y": 0.0, "V": 0.0}, "lowest_empty_state_shares": {"O": 0.26, "Si": 0.01, "Hf": 0.03, "Y": 0.0, "V": 0.7}, "threshold_shift_V": -0.269, "largest_force_left_eV_per_angstrom": 0.098, "dopants": {"V": {"effective_coordination_number": 3.87, "oxygen_bond_angstrom": 1.715, "share_of_its_oxygens_on_Si": 0.25, "share_of_its_oxygens_on_Hf": 0.5}, "Y": {"effective_coordination_number": 4.49, "oxygen_bond_angstrom": 2.199, "share_of_its_oxygens_on_Si": 0.3, "share_of_its_oxygens_on_Hf": 0.6}}, "Si_O_Si_bridges": 44, "oxygens_on_one_Si": 8, "O_O_bonds": 0}, "structure_from_the_learned_potentials": {"cell_angstrom": [10.5, 10.5, 28.0], "elements": "O O O O O O Si O Si Si Si O O O O O Si Si Si O O O O O O Si Si Si O O O Si O O O O Si O O O O Si O O O O Si Si O O Si Si O O Si O O O O O Si Si Si Si O O O Si O O O Si O O Hf O O Hf Hf Hf O O O Hf O O O O Hf O O O Hf O O Hf O O O O Hf O Hf O O Hf O O O O O O Hf Hf Hf O Hf Hf O O O Hf Hf O Hf O O O Hf O Hf O O O O O O O O Hf Hf O O Hf O Y O O O V Y O O O O V", "tags": "010001100100101110101101100111011110100001101111011100001100000110101010222211121121122122122121222111221222211122111111122211121211212121222211111111111111", "positions_angstrom": [[2.609, 7.785, 8.188], [6.162, 6.737, 11.922], [5.663, 5.964, 8.405], [4.306, 8.141, 6.24], [8.296, 1.01, 6.076], [7.761, 4.695, 11.099], [8.238, 0.668, 10.873], [8.242, 5.737, 7.4], [5.286, 4.387, 8.339], [8.871, 3.509, 11.09], [10.488, 8.053, 6.354], [6.395, 3.799, 7.33], [3.789, 3.178, 12.01], [2.153, 3.563, 5.62], [4.994, 3.901, 9.86], [1.275, 9.704, 9.36], [3.631, 4.202, 10.743], [8.825, 5.439, 5.914], [1.284, 8.121, 9.027], [3.838, 4.085, 7.677], [4.866, 0.402, 10.427], [3.499, 8.557, 10.898], [0.274, 1.742, 5.91], [7.239, 10.225, 10.01], [5.308, 9.212, 12.547], [6.728, 1.001, 6.407], [0.624, 3.317, 6.154], [4.209, 9.876, 11.522], [7.701, 6.924, 9.71], [9.755, 0.16, 10.673], [6.477, 1.127, 8.035], [5.872, 0.13, 9.187], [3.56, 5.791, 11.116], [8.686, 6.881, 12.183], [3.797, 1.916, 14.432], [6.797, 8.0, 7.424], [0.903, 3.385, 9.297], [1.538, 8.068, 5.836], [9.853, 0.628, 8.104], [2.889, 5.972, 6.165], [6.051, 10.086, 5.983], [2.684, 7.175, 11.336], [1.089, 1.796, 9.561], [4.785, 4.361, 5.26], [3.319, 0.413, 12.36], [2.264, 3.993, 9.893], [3.176, 1.94, 12.912], [0.256, 0.434, 9.429], [9.567, 6.902, 5.616], [10.134, 3.933, 10.164], [8.5, 7.168, 13.758], [7.559, 6.29, 11.184], [9.976, 4.324, 5.584], [4.895, 9.647, 8.304], [7.15, 6.618, 8.217], [6.222, 2.207, 5.423], [1.498, 7.415, 18.379], [1.357, 7.212, 10.358], [7.487, 4.775, 5.151], [0.604, 3.731, 7.708], [3.409, 4.463, 6.143], [5.507, 8.925, 6.986], [6.265, 3.812, 5.709], [5.776, 7.784, 13.104], [2.349, 7.268, 12.875], [0.049, 7.833, 8.006], [7.939, 0.675, 12.484], [2.859, 7.511, 6.604], [8.125, 2.224, 10.418], [9.984, 9.557, 6.005], [0.107, 10.46, 14.991], [9.77, 0.587, 6.497], [8.83, 3.668, 20.835], [1.837, 8.919, 20.842], [7.08, 10.333, 21.32], [3.58, 1.273, 22.849], [0.01, 9.978, 19.207], [3.307, 1.415, 16.306], [1.922, 3.998, 18.438], [5.332, 2.42, 22.423], [1.401, 2.358, 15.636], [4.399, 8.322, 16.801], [3.586, 8.964, 22.8], [7.026, 0.743, 17.009], [1.782, 8.236, 15.436], [1.834, 6.198, 21.032], [7.083, 6.524, 22.845], [7.023, 8.998, 16.976], [7.082, 5.083, 21.319], [1.833, 3.67, 20.838], [0.075, 4.982, 19.206], [5.335, 3.666, 20.836], [3.582, 10.332, 21.324], [3.577, 9.948, 19.218], [8.832, 8.917, 20.839], [1.776, 9.25, 18.693], [0.084, 6.524, 22.847], [5.331, 0.946, 21.035], [7.083, 1.274, 22.845], [8.864, 7.168, 18.59], [10.442, 6.376, 17.66], [8.952, 0.287, 17.302], [8.831, 2.421, 22.42], [3.584, 3.715, 22.794], [5.021, 0.51, 17.134], [1.834, 7.668, 22.425], [1.833, 0.947, 21.034], [0.082, 1.275, 22.847], [3.584, 6.522, 22.845], [3.291, 2.835, 17.589], [8.181, 5.955, 14.735], [1.556, 5.195, 16.946], [0.082, 10.334, 21.323], [3.583, 5.083, 21.319], [8.745, 9.076, 18.571], [9.86, 7.95, 14.086], [5.438, 5.385, 18.582], [5.959, 7.479, 16.107], [7.183, 4.767, 19.22], [0.139, 2.583, 18.232], [1.137, 4.953, 14.087], [5.333, 7.67, 22.421], [1.832, 2.42, 22.423], [0.082, 8.965, 22.798], [5.277, 9.187, 18.514], [7.498, 2.653, 17.485], [5.845, 7.256, 18.548], [8.832, 0.944, 21.032], [0.112, 1.258, 16.688], [5.331, 8.918, 20.836], [0.439, 3.208, 14.001], [7.011, 10.212, 19.122], [5.333, 6.195, 21.03], [3.543, 5.066, 19.166], [7.08, 8.966, 22.795], [9.237, 2.403, 15.11], [7.082, 3.717, 22.797], [10.032, 8.393, 16.811], [0.08, 3.716, 22.794], [0.082, 5.084, 21.32], [8.833, 7.67, 22.424], [8.833, 6.196, 21.033], [5.821, 5.438, 16.59], [8.898, 3.668, 18.684], [1.587, 2.192, 12.851], [2.598, 6.349, 14.702], [6.913, 3.014, 13.857], [9.131, 4.808, 17.074], [7.19, 0.74, 15.03], [0.233, 8.823, 15.29], [7.555, 4.204, 15.72], [7.136, 8.111, 14.03], [4.888, 7.102, 14.304], [9.334, 3.108, 12.61], [1.82, 0.197, 17.142], [7.959, 1.756, 13.888]]}, "structure_after_r2SCAN": {"cell_angstrom": [10.5, 10.5, 28.0], "elements": "O O O O O O Si O Si Si Si O O O O O Si Si Si O O O O O O Si Si Si O O O Si O O O O Si O O O O Si O O O O Si Si O O Si Si O O Si O O O O O Si Si Si Si O O O Si O O O Si O O Hf O O Hf Hf Hf O O O Hf O O O O Hf O O O Hf O O Hf O O O O Hf O Hf O O Hf O O O O O O Hf Hf Hf O Hf Hf O O O Hf Hf O Hf O O O Hf O Hf O O O O O O O O Hf Hf O O Hf O Y O O O V Y O O O O V", "tags": "010001100100101110101101100111011110100001101111011100001100000110101010222211121121122122122121222111221222211122111111122211121211212121222211111111111111", "positions_angstrom": [[2.609, 7.785, 8.188], [6.154, 6.899, 11.915], [5.663, 5.964, 8.405], [4.306, 8.141, 6.24], [8.296, 1.01, 6.076], [7.75, 4.834, 11.092], [8.198, 0.809, 10.866], [8.242, 5.737, 7.4], [5.286, 4.387, 8.339], [8.85, 3.642, 11.023], [10.488, 8.053, 6.354], [6.395, 3.799, 7.33], [3.782, 3.295, 12.0], [2.153, 3.563, 5.62], [4.987, 3.94, 9.865], [1.242, 9.74, 9.361], [3.624, 4.297, 10.724], [8.825, 5.439, 5.914], [1.28, 8.156, 9.018], [3.838, 4.085, 7.677], [4.781, 0.526, 10.354], [3.478, 8.676, 10.819], [0.274, 1.742, 5.91], [7.18, 10.325, 10.071], [5.247, 9.389, 12.485], [6.728, 1.001, 6.407], [0.624, 3.317, 6.154], [4.13, 10.015, 11.467], [7.693, 7.008, 9.682], [9.702, 0.246, 10.685], [6.477, 1.127, 8.035], [5.835, 0.165, 9.184], [3.561, 5.893, 11.074], [8.684, 7.088, 12.11], [3.715, 2.068, 14.386], [6.797, 8.0, 7.424], [0.895, 3.437, 9.301], [1.538, 8.068, 5.836], [9.853, 0.628, 8.104], [2.889, 5.972, 6.165], [6.051, 10.086, 5.983], [2.699, 7.285, 11.298], [1.042, 1.851, 9.596], [4.785, 4.361, 5.26], [3.228, 0.551, 12.3], [2.255, 4.059, 9.885], [3.109, 2.077, 12.865], [0.225, 0.475, 9.448], [9.567, 6.902, 5.616], [10.131, 4.056, 10.128], [8.502, 7.464, 13.666], [7.544, 6.432, 11.173], [9.976, 4.324, 5.584], [4.895, 9.647, 8.304], [7.15, 6.618, 8.217], [6.222, 2.207, 5.423], [1.378, 7.799, 18.296], [1.348, 7.27, 10.363], [7.487, 4.775, 5.151], [0.604, 3.731, 7.708], [3.409, 4.463, 6.143], [5.507, 8.925, 6.986], [6.265, 3.812, 5.709], [5.754, 7.987, 13.064], [2.418, 7.464, 12.837], [0.049, 7.833, 8.006], [7.873, 0.931, 12.465], [2.859, 7.511, 6.604], [8.128, 2.35, 10.338], [9.984, 9.557, 6.005], [0.011, 10.866, 14.899], [9.77, 0.587, 6.497], [8.708, 4.095, 20.737], [1.715, 9.346, 20.744], [6.958, 10.76, 21.222], [3.458, 1.7, 22.751], [-0.098, 10.395, 19.112], [3.2, 1.743, 16.282], [1.81, 4.394, 18.352], [5.21, 2.847, 22.325], [1.342, 2.722, 15.576], [4.304, 8.743, 16.681], [3.464, 9.391, 22.702], [6.932, 1.138, 16.933], [1.708, 8.606, 15.324], [1.711, 6.624, 20.934], [6.961, 6.95, 22.746], [6.928, 9.398, 16.907], [6.96, 5.51, 21.221], [1.711, 4.096, 20.74], [-0.039, 5.407, 19.106], [5.213, 4.093, 20.738], [3.459, 10.759, 21.226], [3.452, 10.348, 19.12], [8.71, 9.344, 20.74], [1.651, 9.63, 18.616], [-0.038, 6.95, 22.749], [5.209, 1.372, 20.937], [6.96, 1.701, 22.747], [8.755, 7.574, 18.477], [10.325, 6.78, 17.544], [8.85, 0.679, 17.229], [8.709, 2.847, 22.322], [3.461, 4.142, 22.696], [4.928, 0.886, 17.096], [1.712, 8.095, 22.326], [1.71, 1.374, 20.936], [-0.04, 1.702, 22.749], [3.462, 6.948, 22.747], [3.183, 3.21, 17.525], [8.251, 6.241, 14.643], [1.453, 5.588, 16.848], [-0.04, 10.761, 21.225], [3.46, 5.51, 21.22], [8.638, 9.481, 18.482], [9.825, 8.323, 13.964], [5.322, 5.756, 18.504], [5.872, 7.851, 16.097], [7.08, 5.191, 19.129], [0.033, 2.996, 18.144], [1.16, 5.224, 13.987], [5.211, 8.096, 22.322], [1.71, 2.847, 22.324], [-0.041, 9.392, 22.7], [5.16, 9.603, 18.431], [7.408, 3.046, 17.405], [5.698, 7.64, 18.409], [8.71, 1.371, 20.934], [-0.001, 1.657, 16.612], [5.208, 9.344, 20.738], [0.423, 3.5, 13.917], [6.899, 10.62, 19.038], [5.211, 6.622, 20.932], [3.416, 5.472, 19.074], [6.958, 9.393, 22.697], [9.183, 2.8, 15.063], [6.96, 4.144, 22.698], [9.944, 8.795, 16.685], [-0.043, 4.143, 22.696], [-0.04, 5.511, 21.222], [8.711, 8.096, 22.325], [8.711, 6.623, 20.934], [5.74, 5.782, 16.526], [8.79, 4.08, 18.6], [1.534, 2.394, 12.805], [2.546, 6.656, 14.715], [6.893, 3.373, 13.724], [9.018, 5.208, 16.997], [7.156, 1.149, 14.974], [0.17, 9.225, 15.172], [7.474, 4.561, 15.625], [7.128, 8.376, 13.93], [4.881, 7.348, 14.29], [9.301, 3.25, 12.548], [1.698, 0.569, 17.062], [7.942, 2.118, 13.791]]}, "run_times": ["melt and quench of 2 cells with the learned potential PET-MAD, 64 runs (156 atoms): 1,928 to 7,287 s each on 4 vCPUs (AMD EPYC, Intel Xeon).", "r²SCAN relaxation, 128 runs (156 atoms): 80 to 894 s each on 16 vCPUs (AMD EPYC, Intel Xeon).", "HSE06 single point, 4 runs (156 atoms): 507 to 569 s each on 16 vCPUs (AMD EPYC)."]}